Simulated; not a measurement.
{"formula": "Sr2LaTaN4", "space_group": "Pmn2_1", "property": "orbital make-up of the electronic states", "method": {"name": "r²SCAN, with Löwdin's projections of the states", "program": "our DFT code", "known_error": "In our tests on 61 crystals, our DFT code and VASP agreed within 0.05 eV on a centre and 1 point on a share nine times in ten, but another choice of orbitals often changes a share by 10 to 60% of itself, and typically moves a centre by 0.1 eV, or by 0.3 for an early metal's d and 0.7 for a metal's p."}, "notes": ["Our DFT code projects the states on free atoms' orbitals, made orthogonal by Löwdin's method, and our own script averages over energy, so counts and shares are approximate.", "A shell's centre is the mean energy of the middle 80% of its filled states, over all its element's atoms, and its marks are the means around their 10% and 90% points. Its count includes its share of the bonds, so a formally empty shell has one too.", "What a shell has below the lowest energy that is counted, as in the 2s bands of N, O and F, is left out, so its count can be short.", "Energies are from the valence-band top, and states are counted down to −12 eV. A shell may have gaps between its marks, so its centre is a mean and needn't be a level. Weight in a distant band can pull a mark far out, and the centre too.", "The shares of the highest filled and the lowest empty state are means over any states that are degenerate with them. Those within 0.3 eV can differ, since a flatter band nearby can outweigh that state.", "The rest of the states lies in shells that aren't named, such as most elements' outer s, or in no orbital, as between the atoms. Most metals' empty p shells aren't projected on, so their neighbours' counts and shares take in part of that weight.", "The empty d shell of Sr is projected on for the shares, and not for the counts.", "The d shells of Sr and La are wide enough to take in part of the neighbours' states, so their weight in the filled states can be too high.", "The f shell of La is empty in the free atom, so its count is mixed in from other states, and its weight in the filled states depends much on the projection.", "r²SCAN puts the empty f levels of La too low, so their share of the lowest empty states can be too high.", "These states are calculated without spin–orbit coupling, which would split Ta 5d.", "The remaining notes are on the crystal's structure and ground state.", "The gap in r²SCAN is typically 20 to 30% too narrow, by our tests."], "values": {"filled_shells": {"La 5d": {"electrons_per_atom": 1.7, "centre_eV": -2.0, "lower_mark_eV": -7.0, "upper_mark_eV": -0.7}, "La 4f": {"electrons_per_atom": 0.2, "centre_eV": -1.38, "lower_mark_eV": -3.1, "upper_mark_eV": -0.4}, "Ta 5d": {"electrons_per_atom": 3.1, "centre_eV": -2.49, "lower_mark_eV": -7.4, "upper_mark_eV": -1.9}, "N 2p": {"electrons_per_atom": 4.3, "centre_eV": -1.59, "lower_mark_eV": -2.7, "upper_mark_eV": -0.4}}, "shares_within_0.3_eV_of_the_valence_band_top_percent": {"N 2p": 85, "Sr 4d": 6, "La 5d": 3, "La 4f": 1, "Ta 5d": 1, "the rest": 5}, "shares_within_0.3_eV_of_the_conduction_band_bottom_percent": {"Sr 4d": 34, "La 5d": 25, "Ta 5d": 9, "N 2p": 7, "La 4f": 3, "the rest": 22}, "shares_of_the_highest_filled_state_percent": {"N 2p": 87, "Sr 4d": 6, "La 5d": 2, "the rest": 5}, "shares_of_the_lowest_empty_state_percent": {"Sr 4d": 45, "La 5d": 32, "Ta 5d": 10, "N 2p": 9, "La 4f": 1, "the rest": 3}}, "structure": {"cell": {"a": 7.745, "b": 7.073, "c": 5.701}, "sites": [["Sr", "4b", 0.2449, 0.167, 0], ["La", "2a", 0, 0.3609, 0.4941], ["Ta", "2a", 0, 0.6735, 0.9721], ["N", "2a", 0, 0.405, 0.0621], ["N", "2a", 0, 0.6662, 0.6345], ["N", "4b", 0.2183, 0.8053, 0.0495]], "relaxed_in": "r²SCAN", "starting_structure": "a calculated one from the Alexandria database"}, "ground_state": {"method": "r²SCAN", "program": "our DFT code", "energy_above_hull_meV_per_atom": 18, "magnetic_order": "none"}, "run_times": {"this_property": ["Our DFT code, r²SCAN single point with density of states, 2 runs (16 atoms, 80 k-points, 560-point k-mesh for the density of states): 40 to 58 s each on 16 vCPUs (AMD EPYC).", "Of these, the runs added for the analysis of the shells (methods run: r²SCAN) used 11 vCPU-minutes.", "Of these, the runs added for the analysis of the band edges (methods run: r²SCAN) used 15 vCPU-minutes.", "A calculation may also rest on runs that weren't added for it."]}}